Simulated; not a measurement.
{"formula": "Ag2MgSiTe4", "space_group": "I-42m", "property": "point defect", "of": {"defect": "P on Si's site"}, "method": {"name": "HSE06 supercell at one k-point, with the atoms held where r²SCAN+rVV10 left them after a search in PBEsol, and corrected for its size", "program": "VASP 6.6.1, with our DFT code for the band gap and the permittivities, and pydefect 0.10.1 for the correction"}, "notes": ["Charges from +1 to −1 were calculated, in a supercell of 48 atoms whose images lie 11.7 Å apart. There, at one mean-value k-point, away from Γ, VASP relaxed ten defect structures with PBEsol, and then, with r²SCAN+rVV10, the best at each charge that the defect held. A relaxation stops, often at its first step in the second functional, once it is predicted to gain under 4 meV more in the first or 8 meV in the second, and that gain is counted. One that runs out of steps may have up to 50 meV left. The size correction (after Kumagai and Oba) uses a static permittivity of 9.8 to 9.9 by axis.", "Only the nearest neighbours are listed, so longer bonds may be left out.", "The remaining notes are on the crystal's structure and ground state.", "r²SCAN+rVV10 puts Cu's and Ag's filled d levels too high, so such a compound's gap is typically 0.6 to 1.1 eV too narrow, and can close.", "With spin–orbit coupling a gap in r²SCAN+rVV10 is usually too narrow, so it needn't be nearer the real one than the gap without."], "values": {"host_band_gap_eV": 1.42, "stable_charges": [1, 0, -1], "transition_levels": [{"charges": "+1/0", "above_valence_band_eV": 0.59, "below_conduction_band_eV": 0.84}, {"charges": "0/-1", "above_valence_band_eV": 1.02, "below_conduction_band_eV": 0.4}]}, "structure": {"cell": {"a": 6.27, "c": 12.535}, "sites": [["Ag", "4d", 0, 0.5, 0.25], ["Mg", "2a", 0, 0, 0], ["Si", "2b", 0, 0, 0.5], ["Te", "8i", 0.2297, 0.2297, 0.3799]], "relaxed_in": "r²SCAN+rVV10", "starting_structure": "a calculated one, made by putting other elements into a structure from the Materials Project or the Crystallography Open Database and relaxing it with the learned potential PET-OMat"}, "ground_state": {"method": "r²SCAN+rVV10", "program": "our DFT code", "energy_above_hull_meV_per_atom": 30, "magnetic_order": "none"}, "notes_on_the_results": {"notes": ["VASP then ran HSE06 on three of the defect's structures and on the perfect cell, with the atoms held. Those are the states that were stable in r²SCAN or might become so, and the hybrid hasn't tested any other charge. The valence-band top is the perfect cell's highest level, moved by r²SCAN's step from its k-point to the true top, and the gap of 1.4 eV is HSE06's by our DFT code. These values leave out spin–orbit coupling, which narrows the ground state's gap by 0.18 eV.", "As the Fermi level rises through the gap, the defect's charge goes from +1 to 0, then −1. (+1/0) lies 0.59 eV above the valence-band top and 0.84 eV below the conduction-band bottom. (0/−1) lies 1.02 eV above the valence-band top and 0.40 eV below the conduction-band bottom.", "Counting from the valence-band top, the study from r²SCAN+rVV10's energies, in the same gap, has (+1/0) at 0.50 eV; (0/−1) at 0.95 eV.", "At a charge of +1, it has 4 Te at 2.52 Å, where Si had 4 Te at 2.53 Å. At a charge of 0, with one unpaired electron and 78% of the atoms' spin on four Te and one P, it has 4 Te at 2.59 Å, where Si had 4 Te at 2.53 Å. At a charge of −1, it has 4 Te at 2.66 Å, where Si had 4 Te at 2.53 Å."], "on_the_method": {"known_error": "Twenty donors' levels were 0.13 eV from measured ones on average, but the eight deeper than 0.1 eV were 0.3 off and the worst 1.2."}}, "run_times": {"this_property": ["Our DFT code, r²SCAN single point, 2 runs (8 atoms): 10 s (36 k-points) and 12 s (147 k-points) on 4 vCPUs (AMD EPYC).", "Our DFT code, r²SCAN single point with band energies, 2 runs (8 atoms, 36 k-points): 12 s (bands at 17 k-points) and 16 s (bands at 39 k-points) on 4 vCPUs (AMD EPYC).", "Our DFT code, HSE06 single point with band energies (8 atoms, 75 k-points, bands at 3 k-points): 78 s on 16 vCPUs (AMD EPYC).", "Our DFT code, r²SCAN single point with band energies (8 atoms, 75 k-points, bands at 4 k-points): 12 s on 4 vCPUs (Intel Xeon Platinum 8488C).", "Our DFT code, r²SCAN DFPT Γ-point phonons, permittivity and Born charges with their ground state (8 atoms, 5×5×5 k-mesh, 7×7×7 k-mesh for the density and further k-points of its own for the field's response): 4.6 min on 4 vCPUs (Intel Xeon 6975P-C).", "pydefect, finite-size charge corrections, 12 runs: 2 to 3 s each on 4 vCPUs (AMD EPYC), summing to 30 s.", "Its runs, timed or not, include those on the perfect crystal, and the semilocal search for the defect's structures."]}}